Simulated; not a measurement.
{"material": "amorphous SiO₂/largely crystalline HfO₂ with an oxide layer of 75% Tb and 25% Sc", "family": "dipole layers between amorphous silica and largely crystalline hafnia", "design": {"dopant": "Sc", "codopant": "Tb", "share": 75}, "added_cations_1e14_per_cm2": {"Sc": 1.81, "Tb": 5.44}, "method": "Learned potentials made this structure. NEP89 quenched the two films, and PET-MAD relaxed them, and then, with every mass set to 25 u, melted the middle of the stack at 5000 K, held it at 3200 K for 4.5 ps, cooled it to 1400 K in 9 ps and then to 100 K, and relaxed it. r²SCAN in our DFT code at 500 eV (PAW, Γ point, dipole correction) then relaxed it for up to 12 steps, towards 0.12 eV/Å. Atoms tagged 0 stayed where the potentials put them, and those tagged 2 moved as one body. The undoped stacks' and crystalline oxides' values were calculated beforehand in our DFT code, with the same PAW files. A threshold shift is the vacuum step of a blank, which is the same stack with a layer of HfO₂, less this stack's. The learned potential is poor for open 4f shells, so it melted Y in place of Tb, and only the DFT relaxation tells the two apart. There Tb is trivalent, with its 4f electrons held in the core, so their levels are left out of the gap.", "check_against_measurements": "This method missed its check: for six elements, differences between mean shifts were 0.32 V off, where 0.25 was allowed and predicting no change gives 0.44. That supports a large change's direction, and not its size. The other quantities are unchecked. Measured with Sc alone, in other stacks: −0.05 V for a whole film of its oxide, with fixed charge taken out (Adachi et al., ECS Transactions 11(4), 157, 2007). No measured shift was compared for Tb.", "limits": "There is no silicon channel, gate metal or fixed charge, and the layer was put at the interface by hand. The potentials have no explicit long-range electrostatics. PET-MAD's energies favour large dipoles more than r²SCAN's do, so it probably exaggerates differences between layers. The slab's free faces can set its gap. The melt's height is fixed by an assumed volume for each oxide, which the added thickness mostly repeats.", "note": "This is one small glass. Its step scatters from glass to glass by 0.6 to 1.2 V, depending on the layer, so only the mean of many is a prediction. A state's shares are as our DFT code divides it among the atoms, and another division would give other shares.", "caution": "Some of these results are doubtful; see the notes after them.", "zero_of_the_shifts": "The blank only adds HfO₂ to HfO₂, which should shift nothing, yet its vacuum step lies 0.26 ± 0.05 V from that of the stack with no layer, for an unknown cause. So the zero of these shifts is unsure by about that much, and those from the blank were mostly more negative than the measured ones. This layer's mean shift is negative from the blank and positive from the stack with no layer, so the calculation doesn't show which way it moves a threshold.", "threshold_shift_of_all_cells_V": {"mean": -0.254, "standard_error": 0.078, "cells": 127, "mean_from_the_stack_with_no_layer": 0.014}, "r2SCAN": {"vacuum_step_hafnia_less_silica_eV": -1.721, "slab_gap_eV": 3.949, "highest_filled_state_shares": {"Si": 0.01, "O": 0.95, "Hf": 0.01, "Sc": 0.0, "Tb": 0.02}, "lowest_empty_state_shares": {"Si": 0.0, "O": 0.39, "Hf": 0.6, "Sc": 0.0, "Tb": 0.0}, "threshold_shift_V": -0.192, "largest_force_left_eV_per_angstrom": 0.075, "dopants": {"Sc": {"effective_coordination_number": 5.7, "oxygen_bond_angstrom": 2.092, "share_of_its_oxygens_on_Si": 0.1, "share_of_its_oxygens_on_Hf": 0.8}, "Tb": {"effective_coordination_number": 4.81, "oxygen_bond_angstrom": 2.225, "share_of_its_oxygens_on_Si": 0.5, "share_of_its_oxygens_on_Hf": 0.5}}, "Si_O_Si_bridges": 42, "oxygens_on_one_Si": 12, "O_O_bonds": 0}, "structure_from_the_learned_potentials": {"cell_angstrom": [10.5, 10.5, 29.0], "elements": "Si Si O O O O Si Si O Si Si Si O O Si O O O O O Si Si Si O Si Si O O Si Si O Si O O O O O Si Si O O O O O O O O O O O Si O Si O O O Si O O O Si O O O O O O O O Si Si O O O O O O O O Hf Hf O Hf Hf O O Hf O O Hf Hf O O O Hf O O O O O O O Hf O O Hf Hf Hf Hf O O Hf Hf O O O Hf Hf O O O O O O Hf O O Hf Hf O O O O Hf O O Hf O O O Hf O Hf O O O Sc O O Sc O O O Tb Tb O O O O Tb Tb Tb Tb O", "tags": "01010001011101111101010101100000111011110001101110110101101000011001101012222211222222211221121212121111111222211221222111212212121221111122111111111111111111111111", "positions_angstrom": [[0.085, 1.847, 6.237], [1.098, 8.219, 9.297], [5.733, 1.923, 8.9], [1.82, 3.693, 11.554], [9.48, 2.924, 5.606], [9.494, 8.159, 6.177], [8.336, 3.964, 6.233], [7.379, 8.768, 11.989], [6.788, 7.422, 5.948], [2.654, 2.362, 11.05], [6.844, 2.35, 10.04], [5.122, 2.426, 12.708], [6.843, 3.628, 5.658], [3.54, 7.08, 11.776], [4.915, 7.179, 10.992], [3.698, 1.846, 12.158], [5.907, 8.001, 12.007], [8.244, 8.298, 13.274], [8.656, 5.58, 6.129], [7.744, 3.465, 14.895], [0.212, 9.227, 6.528], [0.158, 3.961, 11.451], [4.4, 2.756, 8.505], [8.229, 6.137, 10.632], [8.275, 7.118, 6.609], [8.715, 7.369, 9.738], [1.664, 9.091, 10.489], [4.267, 8.167, 5.166], [3.259, 9.254, 5.916], [3.869, 7.798, 8.285], [1.657, 8.867, 5.805], [5.261, 3.991, 5.92], [7.322, 4.978, 12.739], [8.093, 8.654, 10.533], [6.011, 9.482, 14.673], [4.216, 2.88, 5.294], [0.443, 7.519, 14.179], [6.708, 0.204, 13.837], [7.691, 4.968, 14.352], [3.503, 3.028, 9.813], [1.594, 2.156, 5.688], [10.28, 0.24, 6.041], [2.362, 7.375, 8.712], [4.822, 7.952, 9.576], [10.405, 9.96, 12.219], [8.092, 7.309, 8.23], [8.285, 1.736, 9.522], [1.613, 1.147, 10.853], [7.169, 3.925, 10.146], [3.715, 9.208, 7.487], [7.072, 5.156, 11.166], [6.859, 10.273, 12.261], [5.203, 6.975, 5.845], [5.578, 5.72, 10.835], [8.313, 3.641, 7.814], [4.772, 3.91, 13.177], [1.402, 10.194, 11.654], [0.012, 2.103, 7.839], [10.331, 7.291, 9.702], [4.516, 6.73, 7.285], [3.172, 1.799, 5.965], [5.078, 5.465, 5.22], [3.427, 1.845, 7.576], [0.255, 5.495, 12.201], [10.127, 3.683, 9.897], [3.462, 0.288, 5.409], [4.916, 3.97, 7.532], [2.485, 9.973, 12.804], [6.197, 2.142, 11.504], [9.313, 2.744, 8.707], [0.157, 5.932, 13.801], [0.502, 9.185, 8.147], [9.229, 9.049, 16.13], [4.313, 4.212, 22.021], [1.836, 2.456, 23.779], [4.646, 5.961, 23.833], [9.895, 2.454, 23.833], [1.837, 5.959, 23.78], [5.887, 8.374, 17.758], [9.618, 6.002, 18.56], [3.203, 9.458, 22.306], [7.085, 9.46, 23.778], [5.79, 7.707, 23.407], [0.539, 4.204, 23.408], [4.313, 0.709, 22.022], [1.785, 7.709, 21.82], [0.538, 7.705, 23.407], [3.228, 5.656, 16.654], [0.148, 2.703, 16.246], [0.541, 0.705, 23.409], [8.454, 9.457, 22.306], [5.486, 0.9, 18.466], [3.541, 6.982, 14.395], [9.565, 0.706, 22.021], [9.853, 9.369, 14.055], [7.036, 7.705, 21.82], [5.716, 9.42, 20.074], [1.836, 9.457, 23.779], [7.784, 2.474, 20.155], [7.087, 5.96, 23.78], [9.281, 5.466, 14.46], [2.972, 9.466, 20.185], [6.985, 4.332, 19.655], [5.371, 3.886, 18.565], [3.101, 2.53, 16.348], [1.675, 7.725, 19.677], [1.482, 4.16, 19.794], [3.202, 5.961, 22.306], [5.788, 0.708, 23.408], [4.645, 9.458, 23.833], [7.083, 2.457, 23.778], [4.388, 9.52, 18.563], [9.594, 9.458, 18.098], [9.896, 5.955, 23.831], [1.785, 4.208, 21.823], [3.238, 7.73, 18.301], [8.452, 2.455, 22.307], [8.453, 5.956, 22.306], [4.643, 2.461, 23.834], [8.431, 4.227, 18.236], [5.779, 6.149, 19.527], [8.236, 6.001, 20.157], [9.563, 4.204, 22.022], [2.899, 2.34, 20.175], [3.203, 2.46, 22.306], [7.035, 0.707, 21.822], [0.328, 2.431, 19.628], [5.788, 4.209, 23.409], [9.684, 2.494, 17.952], [7.033, 4.209, 21.823], [8.29, 9.448, 19.97], [1.786, 0.71, 21.821], [9.564, 7.707, 22.019], [6.912, 7.805, 19.579], [0.423, 4.531, 17.966], [2.95, 5.892, 20.136], [7.054, 0.62, 19.659], [8.337, 7.572, 18.083], [4.314, 7.71, 22.019], [9.895, 9.455, 23.833], [1.592, 0.64, 19.664], [0.426, 6.005, 20.065], [4.092, 5.659, 18.444], [3.028, 9.373, 15.722], [8.227, 0.428, 14.329], [8.433, 0.794, 18.12], [1.894, 4.095, 16.43], [9.891, 3.011, 12.454], [0.46, 9.39, 19.754], [4.013, 2.351, 18.21], [2.833, 4.03, 18.387], [2.966, 0.511, 18.168], [1.395, 5.136, 14.591], [7.188, 8.035, 15.906], [4.049, 8.842, 13.608], [6.891, 6.074, 15.214], [0.432, 0.537, 17.829], [0.342, 0.459, 14.694], [5.652, 1.436, 13.895], [2.178, 7.433, 15.97], [9.447, 2.255, 14.352], [3.199, 5.343, 13.064], [1.934, 0.704, 16.056], [0.47, 7.549, 17.928]]}, "structure_after_r2SCAN": {"cell_angstrom": [10.5, 10.5, 29.0], "elements": "Si Si O O O O Si Si O Si Si Si O O Si O O O O O Si Si Si O Si Si O O Si Si O Si O O O O O Si Si O O O O O O O O O O O Si O Si O O O Si O O O Si O O O O O O O O Si Si O O O O O O O O Hf Hf O Hf Hf O O Hf O O Hf Hf O O O Hf O O O O O O O Hf O O Hf Hf Hf Hf O O Hf Hf O O O Hf Hf O O O O O O Hf O O Hf Hf O O O O Hf O O Hf O O O Hf O Hf O O O Sc O O Sc O O O Tb Tb O O O O Tb Tb Tb Tb O", "tags": "01010001011101111101010101100000111011110001101110110101101000011001101012222211222222211221121212121111111222211221222111212212121221111122111111111111111111111111", "positions_angstrom": [[0.085, 1.847, 6.237], [1.097, 8.222, 9.301], [5.733, 1.923, 8.9], [1.793, 3.599, 11.537], [9.48, 2.924, 5.606], [9.494, 8.159, 6.177], [8.336, 3.964, 6.233], [7.205, 8.646, 11.911], [6.788, 7.422, 5.948], [2.637, 2.286, 10.985], [6.87, 2.297, 10.018], [5.124, 2.311, 12.631], [6.843, 3.628, 5.658], [3.417, 6.926, 11.598], [4.831, 7.045, 10.897], [3.736, 1.712, 12.004], [5.779, 7.822, 11.976], [8.056, 8.112, 13.178], [8.656, 5.58, 6.129], [7.751, 3.254, 14.739], [0.212, 9.227, 6.528], [0.133, 3.881, 11.362], [4.4, 2.756, 8.505], [8.185, 6.111, 10.596], [8.275, 7.118, 6.609], [8.69, 7.357, 9.73], [1.697, 9.061, 10.519], [4.267, 8.167, 5.166], [3.259, 9.254, 5.916], [3.869, 7.798, 8.285], [1.657, 8.867, 5.805], [5.261, 3.991, 5.92], [7.282, 4.83, 12.625], [7.98, 8.614, 10.495], [5.826, 9.32, 14.583], [4.216, 2.88, 5.294], [0.399, 7.37, 13.975], [6.54, 0.042, 13.785], [7.618, 4.757, 14.229], [3.465, 3.035, 9.788], [1.594, 2.156, 5.688], [10.28, 0.24, 6.041], [2.362, 7.375, 8.712], [4.83, 7.948, 9.563], [10.269, 9.899, 12.084], [8.092, 7.309, 8.23], [8.314, 1.699, 9.508], [1.558, 1.101, 10.834], [7.168, 3.872, 10.068], [3.715, 9.208, 7.487], [7.039, 5.095, 11.074], [6.626, 10.123, 12.198], [5.203, 6.975, 5.845], [5.525, 5.608, 10.724], [8.313, 3.641, 7.814], [4.76, 3.79, 13.078], [1.301, 10.166, 11.649], [0.012, 2.103, 7.839], [10.31, 7.329, 9.743], [4.516, 6.73, 7.285], [3.172, 1.799, 5.965], [5.078, 5.465, 5.22], [3.427, 1.845, 7.576], [0.144, 5.398, 12.068], [10.138, 3.702, 9.816], [3.462, 0.288, 5.409], [4.916, 3.97, 7.532], [2.291, 10.002, 12.923], [6.291, 2.065, 11.509], [9.313, 2.744, 8.707], [0.044, 5.794, 13.659], [0.502, 9.185, 8.147], [9.121, 8.718, 15.867], [4.132, 3.846, 21.653], [1.655, 2.091, 23.411], [4.464, 5.596, 23.465], [9.714, 2.088, 23.466], [1.655, 5.593, 23.412], [5.706, 7.958, 17.41], [9.47, 5.66, 18.212], [3.021, 9.092, 21.938], [6.904, 9.094, 23.41], [5.609, 7.342, 23.04], [0.358, 3.838, 23.04], [4.132, 0.344, 21.654], [1.604, 7.343, 21.452], [0.357, 7.339, 23.039], [3.18, 5.297, 16.301], [0.083, 2.411, 15.951], [0.36, 0.339, 23.041], [8.272, 9.092, 21.938], [5.351, 0.525, 18.038], [3.484, 6.825, 14.198], [9.384, 0.34, 21.653], [9.721, 9.116, 13.89], [6.854, 7.339, 21.452], [5.53, 9.068, 19.663], [1.655, 9.091, 23.411], [7.609, 2.103, 19.799], [6.906, 5.594, 23.412], [9.155, 5.435, 14.371], [2.818, 9.122, 19.791], [6.858, 3.968, 19.289], [5.257, 3.53, 18.196], [3.03, 2.242, 15.953], [1.513, 7.371, 19.337], [1.345, 3.823, 19.428], [3.021, 5.595, 21.938], [5.607, 0.342, 23.04], [4.463, 9.092, 23.465], [6.902, 2.091, 23.41], [4.197, 9.171, 18.112], [9.46, 9.129, 17.822], [9.715, 5.59, 23.463], [1.604, 3.842, 21.455], [3.078, 7.333, 17.98], [8.271, 2.089, 21.939], [8.272, 5.59, 21.938], [4.461, 2.095, 23.466], [8.326, 3.856, 17.901], [5.632, 5.772, 19.215], [8.082, 5.636, 19.794], [9.382, 3.838, 21.654], [2.74, 1.998, 19.828], [3.021, 2.094, 21.938], [6.854, 0.341, 21.454], [0.174, 2.1, 19.275], [5.606, 3.843, 23.041], [9.55, 2.122, 17.607], [6.852, 3.843, 21.455], [8.114, 9.1, 19.634], [1.604, 0.344, 21.453], [9.382, 7.341, 21.651], [6.723, 7.451, 19.218], [0.324, 4.246, 17.628], [2.789, 5.517, 19.782], [6.872, 0.256, 19.285], [8.191, 7.249, 17.762], [4.133, 7.344, 21.651], [9.714, 9.089, 23.465], [1.455, 0.314, 19.308], [0.255, 5.664, 19.734], [3.977, 5.286, 18.108], [3.101, 9.062, 15.71], [8.069, 0.2, 14.231], [8.289, 0.441, 17.785], [1.777, 3.776, 16.126], [9.852, 2.889, 12.295], [0.309, 9.045, 19.437], [3.925, 2.013, 17.791], [2.713, 3.666, 18.028], [2.821, 0.24, 17.821], [1.277, 4.983, 14.412], [7.074, 7.741, 15.63], [3.939, 8.702, 13.461], [6.692, 5.746, 15.086], [0.298, 0.198, 17.499], [0.148, 0.167, 14.585], [5.55, 1.318, 13.855], [2.097, 7.121, 15.794], [9.358, 1.966, 14.102], [3.147, 5.173, 12.91], [1.917, 0.392, 15.68], [0.328, 7.217, 17.602]]}, "notes_on_the_results": {"known_limit": "Where our DFT code holds a lanthanide's 4f shell in the core, it uses pslibrary's PAW files with an added f projector. That projector was set by agreement with VASP, so a repeat in VASP isn't wholly independent. "}, "run_times": ["melt and quench of 2 cells with the learned potential PET-MAD, 64 runs (164 atoms): 1,965 to 4,419 s each on 4 vCPUs (AMD EPYC, Intel Xeon).", "r²SCAN relaxation in our DFT code, 128 runs (164 atoms): 109 to 863 s each on 16 vCPUs (AMD EPYC, Intel Xeon).", "HSE06 single point in our DFT code, 4 runs (164 atoms): 542 to 845 s each on 16 vCPUs (AMD EPYC, Intel Xeon)."]}